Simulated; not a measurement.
{"property": "XPS core-level shifts at a defect", "host": "monoclinic ZrO₂", "formula": "ZrO2", "space_group": "P2_1/c", "defect": "Ta on a site of Zr next to an interstitial O", "symbol": "Ta_Zr–O_i(-1)", "charge": -1, "series": ["Core-level shifts of Ta in monoclinic ZrO₂", "Core-level shifts of the host's atoms around a guest on a site of Zr next to an interstitial O in monoclinic ZrO₂"], "method": "Every value is calculated by DFT, and not measured, in the plane-wave PAW program VASP 6.6.1. The cell has 144 sites, on a lattice from r²SCAN in our DFT code, with one mean-value k-point, a cutoff of 410 eV and the PAW files O, Ta_pv and Zr_sv. The start is the lowest state of this charge in an earlier search of many sites, shapes and spins, in r²SCAN and HSE06. Its relaxation is in the meta-GGA r²SCAN, as a closed shell. That state's bonds, charges and core levels are used to choose at most three atoms, within 5.5 Å of the defect. On that structure, r²SCAN, the screened hybrid HSE06 and the GGA PBEsol give each one's binding energy as the difference of two total energies (ΔSCF), without and with a whole core hole. Its electron leaves the cell, the valence electrons relax, and the atoms and the other core electrons are held. The hole has no spin, and there is no spin–orbit coupling. Such an energy holds a constant of the PAW file, so only its shift is given, from a reference in the same supercell. Our own code aligns each cell with the perfect one by its far atoms' core levels, and takes out the potential of a charged defect's images, as Kumagai and Oba's point charges (Phys. Rev. B 89, 195205) in the crystal's calculated static permittivity. Bader charges are from critic2, with the smooth valence density summed in the whole density's basins, so they can differ from all-electron ones. The warm-ups start from neutral atoms' density, which in a charged cell draws a harmless warning from VASP's mixer (BRMIX).", "definitions": "A positive shift is to a higher binding energy. It's that between two peaks of one sample, with one Fermi level, in the limit of few defects. A defect that moves the Fermi level also moves all the peaks together, which isn't counted. A charged defect's own potential is counted, with no screening by free carriers or by a nearby defect of the other sign. The initial-state part is from the Kohn–Sham core level in the ground state, and the screening part is the rest, which is negative where the electrons screen the hole better than at the reference. The final state is the one that an SCF with a closed shell reached, and there are no satellites, widths or intensities. Few atoms lie beside a dilute defect, so a shift doesn't show that its peak could be seen. A small v is a vacancy.", "lab_check": "This method missed its lab check, whose mark was a mean miss of 25%. On 36 shifts of a host's atom with one or two known bonds changed, r²SCAN's mean miss was 0.63 eV, or 56% of the measured shifts' mean size (59% in HSE06 and 52% in PBEsol). Of the 34 that were measured at 0.3 eV or more, it gave 33 the right sign and 1 almost no shift, but it gave the smaller shift of Si–H in silicon the wrong sign. All are lines of O, C, Si, Ge or As, so no metal's line was checked, and none was measured at a lone defect in a bulk crystal. They are of the same bond at a surface, at an interface or in a film, where its strain, screening and charge differ. Our shift was too large in 13 of the 14 where our defect was charged (mostly O–H), and too small in 15 of the 22 where it was neutral. On 6 shifts between two forms of a guest, mostly in heavily doped or implanted samples, r²SCAN's mean miss was 2.55 eV (89%), with every sign right. Most of that miss is from two shifts in SiO₂ between forms of opposite charge, which it made about 2.5 times too large.", "known_error": "In our tests in r²SCAN, a cell about twice as large moved 35 shifts at 16 charged defects by a mean 0.02 eV (1.5% of their mean size) and at most 0.08, and 12 shifts at 6 neutral ones by a mean 0.04 eV (6%) and at most 0.15, at a deep defect in silicon. A cutoff of 600 eV with harder PAW files for the light elements moved 20 shifts by a mean 0.01 eV (0.7%). Like atoms' core levels in the perfect cells differ by up to 0.04 eV, and mostly by under 0.01, so a shift of under 0.1 eV means little. Searching 61 defects again, with three times the random moves, found a lower state at 7 of their 183 stable charges (4%).", "notes": ["In our test on one pair of gas molecules, the frozen core of this PAW file for Ta made the Ta 4f shift 16% larger than all-electron ΔSCF's in PySCF."], "lines": [{"line": "Ta 4f", "atom": "Ta2", "which": "the defect's own Ta", "neighbours_in_r²SCAN": "8 O at 1.97 to 2.44 Å", "Bader_charge_in_r²SCAN_e": 2.9, "against": "the line of Ta_Zr(+1) in the same crystal", "shift_eV": {"r²SCAN": -0.64, "HSE06": -0.68, "PBEsol": -0.6}, "agreement_between_methods": "The three methods agree on the sign. They span 0.08 eV, or 13% of their mean size.", "parts_in_r²SCAN_eV": {"initial_state": -0.57, "screening": -0.07}, "alignment_and_images_included_in_r²SCAN_eV": -0.26, "reference_sites_in_r²SCAN": [{"neighbours": "7 O at 1.94 to 2.22 Å", "Bader_charge_e": 2.94}]}, {"line": "O 1s", "atom": "O1", "which": "part of the defect itself, on no site of O's own or sharing one", "neighbours_in_r²SCAN": "1 Ta at 2.02 Å, 2 Zr at 2.16 to 2.25 Å and 5 O at 2.31 to 2.60 Å", "Bader_charge_in_r²SCAN_e": -1.23, "against": "the mean line of O's sites in the perfect crystal", "shift_eV": {"r²SCAN": -0.85, "HSE06": -0.87, "PBEsol": -0.79}, "agreement_between_methods": "The three methods agree on the sign. They span 0.08 eV, or 10% of their mean size.", "parts_in_r²SCAN_eV": {"initial_state": -0.61, "screening": -0.24}, "alignment_and_images_included_in_r²SCAN_eV": -0.16, "reference_sites_in_r²SCAN": [{"share": 0.5, "neighbours": "4 Zr at 2.15 to 2.27 Å", "Bader_charge_e": -1.36, "shift_from_the_mean_eV": 0.22}, {"share": 0.5, "neighbours": "3 Zr at 2.05 to 2.16 Å", "Bader_charge_e": -1.3, "shift_from_the_mean_eV": -0.22}]}, {"line": "Zr 3d", "atom": "Zr9", "which": "the Zr whose bonds the defect changes most, or one of several such, which is on or near a site of its own, 2.3 Å from the nearest part of the defect", "neighbours_in_r²SCAN": "8 O at 2.05 to 2.40 Å", "Bader_charge_in_r²SCAN_e": 2.66, "against": "the line of Zr in the perfect crystal", "shift_eV": {"r²SCAN": -0.23, "HSE06": -0.25, "PBEsol": -0.23}, "agreement_between_methods": "The three methods agree on the sign. They span 0.02 eV, or 8% of their mean size.", "parts_in_r²SCAN_eV": {"initial_state": -0.15, "screening": -0.08}, "alignment_and_images_included_in_r²SCAN_eV": -0.16, "reference_sites_in_r²SCAN": [{"neighbours": "7 O at 2.05 to 2.27 Å", "Bader_charge_e": 2.66}]}], "structure_in_r²SCAN": {"shape": "One O lies between the sites, with 1 Ta at 2.02 Å, 2 Zr at 2.16 to 2.25 Å and 6 O at 2.31 to 2.79 Å. One Ta lies on a 7-fold site of Zr, with 8 O at 1.97 to 2.44 Å. Those two atoms are 2.02 Å apart. Of the host's other atoms, these have drawn together: Zr–O from 3.74 to 2.77 Å.", "largest_force_eV_per_Å": 0.03, "triplet_above_the_closed_shell_at_this_structure_and_k_point_eV": 3.9, "nearest_and_most_shifted_atoms": {"columns": "atom, x, y and z (Å from the defect's middle), Bader charge (e), and initial-state shift (eV; O 1s, Ta 4f and Zr 3d) from its own site in the perfect crystal, or for one of the defect's own atoms from its reference", "rows": ["O1 -0.266 0.951 -0.224 -1.23 -0.61", "Ta2 0.266 -0.951 0.224 +2.90 -0.57", "O3 -1.047 -0.305 1.544 -1.23 -0.21", "O4 -1.196 -2.237 -0.097 -1.25 +0.18", "O5 -0.148 -0.779 -1.826 -1.25 -0.08", "O6 2.027 -0.065 -0.643 -1.33 -0.22", "Zr7 -2.196 1.392 0.637 +2.66 +0.13", "O8 1.081 -2.465 1.617 -1.34 -0.18", "Zr9 0.768 1.072 -2.224 +2.66 -0.15", "O10 1.511 0.004 1.892 -1.34 +0.01", "O11 1.534 -2.678 -0.936 -1.33 -0.27", "O12 -1.389 3.212 0.039 -1.28 -0.32", "O13 1.609 2.598 -0.951 -1.34 -0.17", "O14 -0.887 2.203 -2.634 -1.30 -0.08", "O15 1.109 2.653 1.699 -1.35 -0.22", "O16 -3.070 -0.032 -0.719 -1.37 -0.11", "O17 -3.583 2.534 -0.963 -1.35 -0.26", "O18 -3.611 -0.032 1.926 -1.34 -0.28", "O19 2.432 -0.021 -3.296 -1.36 -0.31", "O20 1.980 2.650 -3.574 -1.36 -0.26", "O21 -3.982 2.619 1.677 -1.36 -0.39"]}, "references": {"Ta_Zr(+1)": "One Ta lies on a 7-fold site of Zr, with 7 O at 1.94 to 2.22 Å."}, "primitive_cell_Å": ["5.1534 0.0000 -0.0098", "0.0000 5.2249 0.0000", "-0.8617 0.0000 5.2606"], "supercell_matrix": [[-1, -2, -1], [1, -2, 1], [-2, 1, 1]], "nearest_image_Å": 12.5}, "run_times": ["r²SCAN relaxation in VASP, with core levels and a triplet's single point, 2 runs (144 to 145 atoms): 816 to 1,235 s each on 16 vCPUs (AMD EPYC, Intel Xeon).", "r²SCAN relaxation of the perfect cell in VASP, with core levels and Bader charges (144 atoms): 405 s on 16 vCPUs (AMD EPYC).", "r²SCAN single point in VASP, and its Bader charges in critic2, 3 runs (144 to 145 atoms): 299 to 333 s each on 16 vCPUs (AMD EPYC).", "r²SCAN single points without a core hole and with each, in VASP, from a semilocal warm-up, 4 runs (144 to 145 atoms): 319 to 879 s each on 16 vCPUs (AMD EPYC, Intel Xeon).", "HSE06 single point without a core hole, in VASP, from a semilocal warm-up, 3 runs (144 to 145 atoms): 1,105 to 1,390 s each on 16 vCPUs (AMD EPYC).", "HSE06 single point with a core hole, in VASP, from a semilocal warm-up, 7 runs (144 to 145 atoms): 737 to 1,720 s each on 16 vCPUs (AMD EPYC, Intel Xeon).", "PBEsol single points without a core hole and with each, in VASP, from a semilocal warm-up, 4 runs (144 to 145 atoms): 239 to 796 s each on 16 vCPUs (AMD EPYC, Intel Xeon).", "PBEsol single point without a core hole, in VASP, from a semilocal warm-up (144 atoms): 140 s on 16 vCPUs (AMD EPYC)."]}